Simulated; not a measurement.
{"formula": "ZrTaNi2", "space_group": "Amm2", "property": "electric field gradients and quadrupole couplings", "method": {"name": "r²SCAN", "program": "our DFT code", "known_error": "In our tests on 74 crystals, 83 quadrupole couplings of various elements lay typically 10% from the measured ones, and within 25% four times in five, though small ones can be far off."}, "notes": ["The gradients are for atoms at rest. Vzz is the tensor's principal value of largest size. A coupling is the size of eQVzz/h, for the isotope's tabulated quadrupole moment Q (Stone, IAEA, INDC(NDS)-0833, 2021). A site's number counts its element's sites in the structure's order.", "Spin–orbit coupling is left out, which can move the gradients at and beside Ta. In our tests it moved some heavy elements' by next to nothing, and Bi's in Bi₂Se₃ by over half."], "caution": "Some of these results are doubtful; see the notes after them.", "structure": {"cell": {"a": 3.978, "b": 3.179, "c": 9.732}, "sites": [["Zr", "2a", 0, 0, 0], ["Ta", "2b", 0.5, 0, 0.2825], ["Ni", "2a", 0, 0, 0.7283], ["Ni", "2b", 0.5, 0, 0.5673]], "relaxed_in": "r²SCAN", "starting_structure": "a calculated one from the Alexandria database"}, "values": {"sites": {"Zr": {"Vzz_1e21_V_per_m2": 4.05, "asymmetry": 0.77, "isotope": "91Zr", "quadrupole_coupling_size_MHz": 17.2, "highest_NQR_line_MHz": 4.74}, "Ta": {"Vzz_1e21_V_per_m2": 5.73, "asymmetry": 0.92, "isotope": "181Ta", "quadrupole_coupling_size_MHz": 439, "highest_NQR_line_MHz": 85.5}, "Ni1": {"Vzz_1e21_V_per_m2": 3.02, "asymmetry": 0.55, "Vzz_axis": "along b", "isotope": "61Ni", "quadrupole_coupling_size_MHz": 11.8, "highest_NQR_line_MHz": 6.2}, "Ni2": {"Vzz_1e21_V_per_m2": 5.7, "asymmetry": 0.48, "Vzz_axis": "along b", "isotope": "61Ni", "quadrupole_coupling_size_MHz": 22.3, "highest_NQR_line_MHz": 11.6}}}, "ground_state": {"method": "r²SCAN", "program": "our DFT code", "energy_above_hull_meV_per_atom": 89, "magnetic_order": "none"}, "notes_on_the_results": {"notes": ["By Löwdin's projections, Ni1's d orbitals hold 8.75 electrons, and dxy + dx²−y² − (dxz + dyz)/2 − dz² is −0.06, with z along the axis of Vzz; Ni2's d orbitals hold 8.77 electrons, and dxy + dx²−y² − (dxz + dyz)/2 − dz² is −0.05, with z along the axis of Vzz. These counts move charge from anions to cations, so they compare only between sites with like neighbours, and to about 0.03 electron. A positive imbalance makes Vzz more positive, but uneven p orbitals, which aren't counted, often outweigh it.", "The gradient at Ni1 and Ni2 is less sure than the known error says. In our repeats of gradients over 0.3 × 10²¹ V/m² that passed our other checks, our DFT code's and VASP's sizes differed by over a quarter at 17 of 48 sites of Ni and 12 of 44 of Ir, against 4% of all others.", "At Zr and Ta, a coarser mesh of k-points may change the gradient by up to a quarter, or by 0.04 × 10²¹ V/m² where it is small.", "Where the asymmetry is near 1, Vzz's sign and axis say little.", "The remaining notes are on the crystal's structure and ground state.", "The crystal's relaxation began in space group Pm with 4 atoms in the primitive cell, and ended within 0.03 Å of the higher symmetry of space group Amm2."]}, "run_times": {"this_property": ["Our DFT code, r²SCAN single point with electric field gradients, 2 runs (4 atoms): 36 s (6,318 k-points) and 92 s (16,416 k-points) on 16 vCPUs (AMD EPYC).", "Our DFT code, r²SCAN single point (4 atoms, 3,528 k-points): 40 s on 16 vCPUs (Intel Xeon).", "Together these used 45 vCPU-minutes."]}}